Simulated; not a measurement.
{"formula": "Sc2CoRhGa4", "space_group": "Amm2", "property": "magnetic ground state among collinear orders", "method": {"name": "r²SCAN", "program": "dft", "known_error": "On metals of V to Ni other than oxides and halides in our tests, it told rightly whether a magnet has a net moment or is an antiferromagnet in 82 of 96, made strong magnets' net moments 14% too large on average, and gave moments to 13 of 22 that have no magnetic order. Its competing phases and elements may have used any of our builds. Put on one zero, their energies agreed within 0.13 meV per atom in nine of ten, but about one magnetic run in fifty ended in another state."}, "notes": ["The moments are spins alone, and a site's is that within a sphere whose radius is about 0.4 of its atom's shortest bond.", "A label such as Sc1 counts that element's sites, in the structure's order.", "r²SCAN puts the magnetic metals Cr, Fe and Co too low in energy beside many of their compounds, so one that has been made can seem unstable, most of all where that element is among its competing phases.", "Plain r²SCAN's moments in the antiferromagnetic metals that we tested were about right where the measured ones are large, but 1 to 2 μB too high where those are about 2 μB or less. Plain r²SCAN also gives moments, small or large, to many metals that have no magnetic order."], "caution": "Some of these results are doubtful; see the notes after them.", "structure": {"cell": {"a": 6.506, "b": 4.113, "c": 9.542}, "sites": [["Sc", "2a", 0, 0, 0], ["Sc", "2b", 0.5, 0, 0.1539], ["Co", "2a", 0, 0, 0.2807], ["Rh", "2b", 0.5, 0, 0.872], ["Ga", "4c", 0.1922, 0, 0.7116], ["Ga", "4c", 0.2937, 0, 0.4388]], "relaxed_in": "r²SCAN", "starting_structure": "a calculated one from the Open Quantum Materials Database"}, "values": {"magnetic_order": "antiferromagnetic", "kind_of_order_is_decided_in_this_method": true, "net_moment_μB_per_formula_unit": 0.0, "site_moments_μB": {"Sc1": [0.03, -0.03], "Co": [0.87, -0.87]}, "list_of_orders": [{"order": "the ground state's order (spins opposed in all of the Co–Co pairs at 4.09 Å and half at 5.17 Å)", "energy_meV_per_magnetic_atom": -9.6}, {"order": "no moments", "energy_meV_per_magnetic_atom": 0}, {"order": "spins opposed in none of the Co–Co pairs at 4.09 Å and all at 5.17 Å (0.3 μB on Co)", "energy_meV_per_magnetic_atom": 0.1}]}, "ground_state": {"method": "r²SCAN", "program": "dft", "energy_above_hull_meV_per_atom": 41}, "notes_on_the_results": {"notes": ["By their coarse meshes of k-points, the list's energies can be several meV off.", "Spins are opposed in all of the Co–Co pairs at 4.11 Å and in half at 5.20 Å. The spins form alternating (111) layers, 3.3 Å apart. Only some starts reach its moments, and DFT often gives such a metal moments that the real one lacks, so this one's may not be real.", "This is the lowest state found from nine collinear starts. The list's distances and energies, per Co, are from rougher runs with fewer k-points, on the structure relaxed from parallel spins. With the two compared states relaxed and with the full k-points, this state lies 16.4 meV per Co below the state without moments."]}}